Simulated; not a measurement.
{"formula": "TlTcF6", "space_group": "R-3m", "property": "band gap", "method": {"name": "HSE06, without phonons or spin–orbit coupling", "program": "dft", "known_error": "In our one test on a magnet of a 4d or 5d metal HSE06's gap was about 2 eV wider than the measured one, and in 44 magnetic insulators of 3d metals it missed by 0.7 eV on average."}, "notes": ["The least direct gap is taken within one spin.", "Spin–orbit coupling, which is left out, may change this gap.", "Coordinates of k are in the reciprocal axes of the conventional cell.", "The remaining notes are on the crystal's structure and ground state.", "r²SCAN can choose the wrong magnetic order, or give one to a crystal that really has none."], "caution": "The crystal's structure or ground state is in some doubt; see the notes after the results.", "structure": {"cell": {"a": 7.668, "c": 7.539}, "sites": [["Tl", "3a", 0, 0, 0], ["Tc", "3b", 0, 0, 0.5], ["F", "18h", 0.1127, 0.8873, 0.6509]], "relaxed_in": "r²SCAN", "starting_structure": "a guess, made by putting other elements into another crystal's structure, and relaxing or resizing it with learned potentials"}, "values": {"band_gap_eV": 1.82, "gap_type": "indirect", "valence_top_at": "zone-boundary point k = (0.5, 0.5, 0)", "conduction_bottom_at": "zone-boundary point k = (0, 1, 0.5)", "least_direct_gap_eV": 1.91, "least_direct_gap_at": "zone-boundary point k = (0, 1, 0.5)", "band_gap_with_spin_orbit_eV": null}, "ground_state": {"method": "r²SCAN", "program": "dft", "energy_above_hull_meV_per_atom": 0, "band_gap_eV": 0.18, "band_gap_with_spin_orbit_eV": 0.17, "magnetic_order": "ferromagnetic", "kind_of_order_is_decided_in_this_method": false}, "notes_on_the_results": {"notes": ["Both edges belong to the majority spin.", "HSE06 with spin–orbit coupling isn't set up here for magnets. The change that the coupling makes in r²SCAN would leave a gap of 1.81 eV, but what it does to this partly filled shell there needn't hold in HSE06.", "The remaining notes are on the crystal's structure and ground state.", "Learned potentials relaxed some other structures of this formula and put them higher, and DFT didn't calculate them, so one may still be lower.", "The magnetic order is undecided, since the lowest states are too close to rank with confidence.", "The gap depends on the order: in r²SCAN and on the same k-points, another state, with opposed spins and no net moment, has a gap that is 0.16 eV wider."]}, "run_times": {"this_property": ["HSE06 single point with band energies (8 atoms, 54 k-points, bands at 2 k-points, spin-polarised): 33 s on 16 vCPUs (Intel Xeon)."]}}